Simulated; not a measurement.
{"formula": "Cs4P2S9", "space_group": "C2/c", "property": "relaxed structure and formation energy", "method": {"name": "r²SCAN+rVV10", "program": "dft"}, "notes": ["A learned potential took the relaxation's first steps, and DFT finished it. No distortion of lower symmetry was looked for, except any that an order of spins or orbitals brings, so the crystal may be unstable against one.", "The hull is built from a list of measured and predicted phases of these elements, in the same method. Most of those were relaxed by a learned potential and then loosely by DFT, which in a few left the potential's cell as it was.", "A label such as Cs1 counts that element's sites, in the structure's order.", "The formation energy is relative to bcc Cs, black P (measured enthalpies usually start from red P or else from white P, which lies higher) and orthorhombic S₈.", "Our list of phases has no other structure of this formula, so none was compared.", "The gap in r²SCAN+rVV10 is typically 20 to 30% too narrow, by our tests."], "values": {"formation_energy_eV_per_atom": -0.974, "energy_above_hull_meV_per_atom": 0, "cohesive_energy_eV_per_atom": 3.5, "band_gap_eV": 2.72, "gap_is_direct": false, "least_direct_gap_eV": 2.76, "density_g_per_cm3": 3.19, "volume_Å3_per_atom": 30.62, "magnetic_order": "none", "dimensions_of_bonding": 3, "is_polar": false, "nearest_neighbours_Å": {"P–S": 2.0, "S–S": 2.06, "Cs–S": 3.5}, "neighbours": {"Cs1": "9 S (8 at 3.50 to 3.71 and 1 at 4.19 Å) [1 more S at 4.50 Å]", "Cs2": "10 S at 3.53 to 4.29 Å and 1 Cs at 4.18 Å [2 more S at 4.68 to 4.72 Å]", "P": "4 S (2 at 2.00, 1 at 2.03 and 1 at 2.22 Å)", "S1": "2 S at 2.06 Å (113° apart) and 2 Cs at 3.73 Å", "S2": "1 S at 2.06 Å, 1 P at 2.22 Å (S–S–P 103°) and 4 Cs at 3.70 to 4.19 Å", "S3": "1 P at 2.00 Å and 4 Cs at 3.51 to 3.61 Å", "S4": "1 P at 2.00 Å and 5 Cs (4 at 3.50 to 3.71 and 1 at 4.29 Å)", "S5": "1 P at 2.03 Å and 5 Cs at 3.53 to 3.71 Å"}, "shortest_distances_of_other_pairs_Å": {"Cs–P": 3.88}, "lowest_mixture_of_other_formulas": [{"formula": "Cs2PS5", "space_group": "P-1", "share_of_atoms": 0.711, "formation_energy_eV_per_atom": -0.914, "structure_is_by_analogy": true}, {"formula": "Cs3PS4", "space_group": "Pnma", "share_of_atoms": 0.178, "formation_energy_eV_per_atom": -1.246, "structure_is_from": "OQMD"}, {"formula": "Cs2P2S6", "space_group": "Immm", "share_of_atoms": 0.111, "formation_energy_eV_per_atom": -0.851, "structure_is_from": "the Materials Project"}], "energy_above_that_mixture_meV_per_atom": -7}, "structure": {"cell": {"a": 9.709, "b": 10.166, "c": 18.688, "beta": 95.07}, "sites": [["Cs", "8f", 0.0326, 0.246, 0.4759], ["Cs", "8f", 0.1626, 0.406, 0.8312], ["P", "8f", 0.2427, 0.4935, 0.626], ["S", "4e", 0, 0.0891, 0.25], ["S", "8f", 0.0336, 0.0223, 0.8421], ["S", "8f", 0.1357, 0.3802, 0.1814], ["S", "8f", 0.1988, 0.3056, 0.6466], ["S", "8f", 0.2483, 0.0385, 0.9792]], "relaxed_in": "r²SCAN+rVV10", "before_relaxation": {"source": "a guess, made by putting other elements into another crystal's structure, and relaxing or resizing it with learned potentials", "space_group": "C2/c", "cell": {"a": 9.832, "b": 10.475, "c": 18.965, "beta": 95.13}, "sites": [["Cs", "8f", 0.0326, 0.2479, 0.4735], ["Cs", "8f", 0.1624, 0.3992, 0.8286], ["P", "8f", 0.2441, 0.4949, 0.6256], ["S", "4e", 0, 0.0878, 0.25], ["S", "8f", 0.0355, 0.0204, 0.8409], ["S", "8f", 0.1367, 0.3841, 0.1806], ["S", "8f", 0.1979, 0.3117, 0.6431], ["S", "8f", 0.2441, 0.0423, 0.9773]]}}, "notes_on_the_results": {"notes": ["The relaxed crystal is itself among the listed phases, one built by analogy with a form of Cs₄P₂Se₉.", "No moments survive from a start with parallel spins.", "The band gap is indirect, from the zone-boundary point k = (0, 1, 0) to the zone-boundary point k = (0.5, 0.5, −0.5). The least direct gap lies at the zone-boundary point k = (0.5, 0.5, −0.5). Here k is in the reciprocal axes of the conventional cell."], "on_the_method": {"known_error": "On compounds with a large volume per atom in our tests, it missed measured formation enthalpies by 0.06 eV per atom and volumes by 1.7% on average. Its competing phases and elements may have used any of our builds. Put on one zero, their energies agreed within 0.13 meV per atom in nine of ten, but about one magnetic run in fifty ended in another state."}}, "run_times": {"relaxation_and_ground_state": ["The learned potential PET-MAD, first guess at the structure, which DFT may not use (30 atoms): 12 s on 4 vCPUs (AMD EPYC).", "r²SCAN+rVV10 single point, 2 runs (30 atoms): 23 s (15 k-points, spin-polarised) and 69 s (50 k-points) on 16 vCPUs (Intel Xeon).", "r²SCAN+rVV10 relaxation (30 atoms, 15 k-points, 10 steps): 22 s on 16 vCPUs (Intel Xeon).", "r²SCAN+rVV10 single point with band energies, 2 runs (30 atoms, 16 k-points): 13 s (bands at 12 k-points) and 19 s (bands at 41 k-points) on 16 vCPUs (Intel Xeon).", "Together these used 40 vCPU-minutes."]}}